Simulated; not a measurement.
{"formula": "C11H18N2Sn", "space_group": "P-1", "property": "refractive index and optical absorption", "method": {"name": "r²SCAN+rVV10 by independent particles, moved to HSE06's gap, without excitons, local fields, phonons or spin–orbit coupling", "program": "dft", "known_error": "In our tests on three crystals of molecules or rare-gas atoms the refractive index was 6 to 9% too high, partly because their relaxed cells are denser than the measured ones."}, "notes": ["Local fields, which are strong in a molecule or a molecular ion, would lower the index most along its bonds, and can halve the birefringence.", "The onsets rest on HSE06's gap, which is too narrow in such crystals, and leave out excitons, which lower a real edge and so take back much of that error, or reverse it. In our two tests, that gap lay 0.3 and 0.4 eV above the measured edge of absorption.", "Coordinates of k are in the reciprocal axes of the conventional cell.", "The remaining notes are on the crystal's structure and ground state.", "In a crystal of molecules, the gap in r²SCAN+rVV10 was typically 35 to 45% narrower than by G₀W₀ in our tests."], "structure": {"cell": {"a": 7.431, "b": 8.918, "c": 8.959, "alpha": 105.14, "beta": 90.98, "gamma": 100.27}, "sites": [["N", "2i", 0.0928, 0.3871, 0.435], ["N", "2i", 0.2513, 0.29, 0.7057], ["H", "2i", 0.0341, 0.2441, 0.1349], ["H", "2i", 0.0463, 0.1373, 0.7816], ["H", "2i", 0.0796, 0.623, 0.0947], ["H", "2i", 0.0479, 0.1039, 0.5782], ["H", "2i", 0.1986, 0.735, 0.2729], ["H", "2i", 0.1779, 0.0329, -0.0146], ["H", "2i", 0.2388, 0.5417, 0.1859], ["H", "2i", 0.2165, 0.0424, 0.6801], ["H", "2i", 0.2469, 0.3589, 0.9485], ["H", "2i", 0.2674, 0.7835, 0.7721], ["H", "2i", 0.2843, 0.6853, 0.9189], ["H", "2i", 0.4246, 0.6547, 0.7591], ["H", "2i", 0.407, 0.9259, 0.1125], ["H", "2i", 0.4251, 0.2559, 0.8793], ["H", "2i", 0.4396, 0.4548, 0.8719], ["H", "2i", 0.4571, 0.4089, 0.6012], ["H", "2i", 0.4931, 0.0448, 0.3937], ["H", "2i", 0.4943, 0.2231, 0.6156], ["Sn", "2i", 0.0731, 0.4874, 0.6677], ["C", "2i", 0.1354, 0.6161, 0.2056], ["C", "2i", 0.1354, 0.2016, 0.1937], ["C", "2i", 0.1341, 0.1343, 0.6852], ["C", "2i", 0.1773, 0.2704, 0.3554], ["C", "2i", 0.216, 0.0808, 0.1085], ["C", "2i", 0.2891, 0.6737, 0.7948], ["C", "2i", 0.3135, 0.2099, 0.4242], ["C", "2i", 0.3428, 0.0194, 0.1793], ["C", "2i", 0.3461, 0.3429, 0.8602], ["C", "2i", 0.389, 0.2856, 0.5877], ["C", "2i", 0.3889, 0.0859, 0.3366]], "relaxed_in": "r²SCAN+rVV10", "starting_structure": "a measured one from the Crystallography Open Database"}, "values": {"refractive_index_at_long_wavelengths": 1.78, "electronic_permittivity": 3.15, "refractive_index_at_589_nm": 1.83, "refractive_index_at_589_nm_by_polarisation": {"at 51° from b": 1.65, "at 35° from c": 1.85, "at 46° from b": 1.96}, "birefringence_at_long_wavelengths": 0.262, "birefringence_at_589_nm": 0.311, "abbe_number": 20, "onset_of_direct_absorption_at_1_per_μm_eV": 3.93, "onset_above_band_gap_eV": 0.0, "onset_of_direct_absorption_at_10_per_μm_eV": 4.03, "direct_absorption_at_589_nm_per_μm": 0, "efficiency_of_an_ideal_solar_cell_0.5_μm_thick_by_direct_absorption_percent": 0.1}, "ground_state": {"method": "r²SCAN+rVV10", "program": "dft", "energy_above_hull_meV_per_atom": 145, "magnetic_order": "none"}, "notes_on_the_results": {"notes": ["Every transition is moved up by 0.74 eV, which makes the least direct gap 3.93 eV, as in HSE06. That is also its band gap.", "The transition across r²SCAN+rVV10's least direct gap, at the zone-boundary point k = (0.5, −0.5, 0.5), is weak: its Kane energy 2|p|²/m is 0.49 eV, as a mean over polarisations. The first transition at that point whose mean Kane energy is 1 eV or more lies 0.43 eV higher.", "Some polarisation reaches 1 per μm at 3.93 eV, and at 4.28 eV all of them do, a spread of 0.35 eV. The first polarisation lies nearly perpendicular to the ab plane and the last at 43° from b, 81° apart.", "Up to 11 eV, the mean ε₂, smoothed by 0.1 eV, has peaks of 3.8 at 4.4 eV, 1.0 at 5.1 eV and 3.3 at 5.9 eV."]}, "run_times": {"this_property": ["HSE06 single point with band energies (64 atoms, 12 k-points, bands at 6 k-points): 47 s on 16 vCPUs (Intel Xeon).", "r²SCAN+rVV10 single point with independent-particle optics (64 atoms, 36 k-points, 230 bands, k·p interpolation between the k-points): 82 s on 16 vCPUs (Intel Xeon).", "r²SCAN+rVV10 single point with independent-particle optics (64 atoms, 36 k-points, 1 k-point for the optics, 87 empty bands): 19 s on 16 vCPUs (AMD EPYC).", "Together these used 39 vCPU-minutes."]}}